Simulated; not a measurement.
{"formula": "Fr2PdPo2", "space_group": "Immm", "property": "band gap", "method": {"name": "HSE06, without phonons or spin–orbit coupling, but for the values that name the coupling", "program": "dft", "known_error": "In our tests on nine compounds of Pd, Pt or Ir without moments, none an oxide, fluoride or chloride, HSE06 missed the measured gap by 0.3 eV on average, either way."}, "notes": ["HSE06's band edges were sought on its k-mesh, at points where the ground state's bands lie at or near their edges, and where its own levels pointed to a narrower gap. So a place that symmetry doesn't fix is usually taken from those bands, and is only rough.", "The change that spin–orbit coupling makes to the gap is from HSE06 made self-consistent with it.", "Coordinates of k are in the reciprocal axes of the conventional cell.", "The remaining notes are on the crystal's structure and ground state.", "Nearly all the compounds of Fr and Po from which the hull is built are copies of like elements' compounds, so a missing competing phase is likelier than usual.", "The ground state's two gaps alone don't show whether spin–orbit coupling has inverted the bands."], "values": {"band_gap_eV": 0.8, "gap_type": "indirect", "valence_top_at": "Γ", "conduction_bottom_at": "near k = (0.26, 0.5, 0)", "least_direct_gap_eV": 1.53, "least_direct_gap_at": "Γ", "band_gap_with_spin_orbit_eV": 0.22, "least_direct_gap_with_spin_orbit_eV": 0.88}, "structure": {"cell": {"a": 4.183, "b": 8.573, "c": 11.635}, "sites": [["Fr", "4i", 0, 0, 0.3001], ["Pd", "2b", 0, 0.5, 0.5], ["Po", "4g", 0, 0.2093, 0]], "relaxed_in": "r²SCAN+rVV10", "starting_structure": "a guess, made by putting other elements into another crystal's structure, with its cell estimated from like compounds, by learned potentials and a fit to DFT's volumes"}, "ground_state": {"method": "r²SCAN+rVV10", "program": "dft", "energy_above_hull_meV_per_atom": 0, "band_gap_eV": 0.6, "band_gap_with_spin_orbit_eV": 0.11, "magnetic_order": "none"}, "run_times": {"this_property": ["HSE06 single point with band energies (5 atoms, 135 k-points, bands at 10 k-points): 19 s on 32 vCPUs (AMD EPYC).", "HSE06 single point with band energies (5 atoms, 45 k-points, bands at 10 k-points): 26 s on 16 vCPUs (Intel Xeon).", "HSE06+SOC single point with band energies, 2 runs (5 atoms, 45 k-points): 8.8 min (bands at 1 k-point) and 18 min (bands at 4 k-points) on 32 vCPUs (Intel Xeon).", "Together these used 14 vCPU-hours."]}}